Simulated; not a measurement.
{"formula": "MoNi14Rh", "space_group": "Amm2", "property": "electric field gradients and quadrupole couplings", "method": {"name": "r²SCAN", "program": "our DFT code", "known_error": "In our tests on 74 crystals, none a known magnet or with a U, 83 quadrupole couplings lay typically 10% from the measured ones, but small ones can be far off, and in four salts with nearly degenerate d orbitals Fe's Mössbauer splittings were mostly 1.6 to 3 times too large."}, "notes": ["The gradients are for atoms at rest. Vzz is the tensor's principal value of largest size. A coupling is the size of eQVzz/h, for the isotope's tabulated quadrupole moment Q (Stone, IAEA, INDC(NDS)-0833, 2021). A site's number counts its element's sites in the structure's order.", "The gradients are those of the magnetic state, whose order, uneven filling of the orbitals or slight distortion can give a site a gradient or an asymmetry that the structure's symmetry forbids. Where it makes a site's atoms differ, the largest is given. An NQR line leaves out the hyperfine field of that order, which would split it.", "The remaining notes are on the crystal's structure and ground state.", "r²SCAN can give a metal moments that are too large, or that the real one lacks, and can choose the wrong order."], "caution": "Some of these results are doubtful; see the notes after them.", "structure": {"cell": {"a": 8.188, "b": 5.005, "c": 8.68}, "sites": [["Mo", "2a", 0, 0, 0], ["Ni", "2b", 0.5, 0, 0.1657], ["Ni", "2b", 0.5, 0, 0.6659], ["Ni", "4c", 0.2528, 0, 0.8319], ["Ni", "4c", 0.2541, 0, 0.331], ["Ni", "4d", 0, 0.2485, 0.7487], ["Ni", "4e", 0.5, 0.2492, 0.9157], ["Ni", "8f", 0.2563, 0.2482, 0.0835], ["Rh", "2a", 0, 0, 0.5]], "relaxed_in": "r²SCAN", "starting_structure": "a calculated one from the Alexandria database"}, "values": {"sites": {"Mo": {"Vzz_1e21_V_per_m2": -2.65, "asymmetry": 0.55, "Vzz_axis": "along a", "isotope": "95Mo", "quadrupole_coupling_size_MHz": 1.41, "highest_NQR_line_MHz": 0.402}, "Ni1": {"Vzz_1e21_V_per_m2": -1.26, "asymmetry": 0.23, "isotope": "61Ni", "quadrupole_coupling_size_MHz": 4.93, "highest_NQR_line_MHz": 2.49}, "Ni2": {"Vzz_1e21_V_per_m2": -0.9, "asymmetry": 0.62, "isotope": "61Ni", "quadrupole_coupling_size_MHz": 3.52, "highest_NQR_line_MHz": 1.87}, "Ni3": {"Vzz_1e21_V_per_m2": -1.59, "asymmetry": 0.82, "isotope": "61Ni", "quadrupole_coupling_size_MHz": 6.24, "highest_NQR_line_MHz": 3.45}, "Ni4": {"Vzz_1e21_V_per_m2": -1.7, "asymmetry": 0.53, "isotope": "61Ni", "quadrupole_coupling_size_MHz": 6.64, "highest_NQR_line_MHz": 3.47}, "Ni5": {"Vzz_1e21_V_per_m2": 2.83, "asymmetry": 0.02, "isotope": "61Ni", "quadrupole_coupling_size_MHz": 11.1, "highest_NQR_line_MHz": 5.54}, "Ni6": {"Vzz_1e21_V_per_m2": -0.42, "asymmetry": 0.5, "isotope": "61Ni", "quadrupole_coupling_size_MHz": 1.64, "highest_NQR_line_MHz": 0.853}, "Ni7": {"Vzz_1e21_V_per_m2": -0.85, "asymmetry": 0.98, "isotope": "61Ni", "quadrupole_coupling_size_MHz": 3.34, "highest_NQR_line_MHz": 1.92}, "Rh": {"Vzz_1e21_V_per_m2": 9.67, "asymmetry": 0.07}}}, "ground_state": {"method": "r²SCAN", "program": "our DFT code", "energy_above_hull_meV_per_atom": 78, "magnetic_order": "ferromagnetic"}, "notes_on_the_results": {"notes": ["By Löwdin's projections, Mo's d orbitals hold 5.43 electrons, and dxy + dx²−y² − (dxz + dyz)/2 − dz² is −0.08, with z along the axis of Vzz. These counts move charge from anions to cations, so they compare only between sites with like neighbours, and to about 0.03 electron. A positive imbalance makes Vzz more positive, but uneven p orbitals, which aren't counted, often outweigh it.", "The gradient at Ni1, Ni2, Ni3, Ni4, Ni5, Ni6 and Ni7 is less sure than the known error says. In our repeats of gradients over 0.3 × 10²¹ V/m² that passed our other checks, our DFT code's and VASP's sizes differed by over a quarter at 17 of 48 sites of Ni and 12 of 44 of Ir, against 4% of all others.", "At Ni1, Ni2, Ni3, Ni4, Ni5, Ni6, Ni7 and Rh, a coarser mesh of k-points may change the gradient by up to a quarter, or by 0.04 × 10²¹ V/m² where it is small.", "Where the asymmetry is near 1, Vzz's sign and axis say little."]}, "run_times": {"this_property": ["Our DFT code, r²SCAN single point with electric field gradients, 2 runs (16 atoms, spin-polarised): 2.8 min (480 k-points) and 9.5 min (1,024 k-points) on 16 vCPUs (Intel Xeon).", "Our DFT code, r²SCAN single point (16 atoms, 1,296 k-points, spin-polarised): 8.0 min on 16 vCPUs (Intel Xeon).", "Together these used 5.4 vCPU-hours."]}}